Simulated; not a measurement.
{"formula": "TiAg2Zn4", "space_group": "Cmmm", "property": "relaxed structure and formation energy", "method": {"name": "r²SCAN", "program": "dft", "known_error": "On alloys and other crystals with few anions or none in our tests, it missed measured formation enthalpies by 0.05 eV per atom and volumes by 1.5% on average. Its competing phases and elements may have used any of our builds. Put on one zero, their energies agreed within 0.13 meV per atom in nine of ten, but about one magnetic run in fifty ended in another state."}, "notes": ["A learned potential took the relaxation's first steps, and DFT finished it. No distortion of lower symmetry was looked for, except any that an order of spins or orbitals brings, so the crystal may be unstable against one.", "The hull is built from a list of measured and predicted phases of these elements, in the same method. Most of those were relaxed by a learned potential and then loosely by DFT, which in a few left the potential's cell as it was.", "In our tests the cohesive energies of 22 transition metals missed by 0.4 eV per atom on average, and a compound carries its elements' errors in proportion.", "The states at the Fermi level are averaged over about 0.1 eV.", "A label such as Zn1 counts that element's sites, in the structure's order.", "The formation energy is relative to ω-Ti (lower in r²SCAN than its usual form), fcc Ag and hcp Zn.", "Our list of phases has no other structure of this formula, so none was compared.", "r²SCAN can give a metal moments that are too large, or that the real one lacks, and can choose the wrong order."], "caution": "Some of these results are doubtful; see the notes after them.", "structure": {"cell": {"a": 2.855, "b": 27.105, "c": 2.811}, "sites": [["Ti", "2a", 0, 0, 0], ["Ag", "4j", 0, 0.2953, 0.5], ["Zn", "4i", 0, 0.1348, 0], ["Zn", "4j", 0, 0.429, 0.5]], "relaxed_in": "r²SCAN", "before_relaxation": {"source": "a calculated one from the Alexandria database", "space_group": "Cmmm", "cell": {"a": 2.874, "b": 27.684, "c": 2.824}, "sites": [["Ti", "2a", 0, 0, 0], ["Ag", "4j", 0, 0.2951, 0.5], ["Zn", "4i", 0, 0.1347, 0], ["Zn", "4j", 0, 0.4307, 0.5]]}}, "values": {"formation_energy_eV_per_atom": -0.072, "energy_above_hull_meV_per_atom": 81, "cohesive_energy_eV_per_atom": 2.4, "band_gap_eV": 0.0, "states_at_fermi_level_per_eV_per_atom": 0.34, "unenhanced_sommerfeld_coefficient_mJ_per_K2_per_mol_of_atoms": 0.79, "density_g_per_cm3": 8.02, "volume_Å3_per_atom": 15.54, "magnetic_order": "ferromagnetic", "kind_of_order_is_decided_in_this_method": false, "net_moment_μB_per_formula_unit": 1.04, "dimensions_of_bonding": 3, "is_polar": false, "nearest_neighbours_Å": {"Zn–Zn": 2.65, "Ag–Zn": 2.76, "Ti–Zn": 2.78}, "neighbours": {"Ti": "8 Zn at 2.78 Å and 4 Ti (2 at 2.81 and 2 at 2.85 Å) [cuboctahedron]", "Ag": "4 Zn at 2.76 Å and 6 Ag (2 at 2.81, 2 at 2.84 and 2 at 2.85 Å)", "Zn1": "8 Zn (4 at 2.65, 2 at 2.81 and 2 at 2.85 Å) and 4 Ag at 2.76 Å [cuboctahedron]", "Zn2": "8 Zn (4 at 2.65, 2 at 2.81 and 2 at 2.85 Å) and 4 Ti at 2.78 Å [cuboctahedron]"}, "lowest_mixture_of_other_formulas": [{"formula": "Ag6Zn7", "space_group": "R-3m", "share_of_atoms": 0.464, "formation_energy_eV_per_atom": -0.052, "structure_is_from": "Alexandria"}, {"formula": "TiZn2", "space_group": "P6_3/mmc", "share_of_atoms": 0.429, "formation_energy_eV_per_atom": -0.29, "structure_is_from": "the Materials Project"}, {"formula": "Ag2Zn", "space_group": "P-62m", "share_of_atoms": 0.107, "formation_energy_eV_per_atom": -0.038, "structure_is_from": "Alexandria"}], "energy_above_that_mixture_meV_per_atom": 81}, "notes_on_the_results": {"notes": ["The magnetic order is undecided, since the lowest states are too close to rank with confidence."]}, "run_times": {"relaxation_and_ground_state": ["The learned potential PET-MAD, first guess at the structure, which DFT may not use (7 atoms): 14 s on 4 vCPUs (AMD EPYC).", "r²SCAN single point, 11 runs: from 5 s (7 atoms, 112 k-points, spin-polarised) to 18 s (7 atoms, 288 k-points, spin-polarised, light settings) on 4 vCPUs (AMD EPYC), summing to 2.2 min.", "r²SCAN single point, 10 runs (spin-polarised): from 12 s (14 atoms, 162 k-points, light settings) to 91 s (28 atoms, 320 k-points) on 16 vCPUs (AMD EPYC), summing to 5.1 min.", "r²SCAN relaxation, 4 runs (spin-polarised): from 14 s (7 atoms, 324 k-points, 6 steps) to 95 s (28 atoms, 320 k-points, 4 steps) on 16 vCPUs (AMD EPYC), summing to 3.5 min.", "r²SCAN single point with band energies (7 atoms, 1,280 k-points, bands at 356 k-points, spin-polarised): 24 s on 16 vCPUs (Intel Xeon).", "Together these used 2.6 vCPU-hours."]}}